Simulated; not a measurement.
{"formula": "YAuZn2Al", "space_group": "Imm2", "property": "plasma frequency and Fermi velocity", "method": {"name": "r²SCAN", "program": "The DFT code and BoltzTraP2 26.3.1", "known_error": "In our tests on 28 metals, its plasma frequencies missed the measured ones by 13% in the median and were mostly too high, most of all in the magnets Fe and FeSn, at 1.7 and 2.6 times the measured."}, "notes": ["BoltzTraP2 interpolated the bands from 331 irreducible k-points. The sums over the Fermi surface are at 300 K, without spin–orbit coupling. The plasma frequency is Drude's, unscreened. All electrons are taken to have one mean free path λ, which isn't calculated. Correlations that make electrons heavier are left out."], "values": {"plasma_frequency_eV": 5.88, "rms_fermi_velocity_1e5_m_per_s": 7.54, "resistivity_times_mean_free_path_1e-16_ohm_m2": 11.1, "lowest_plasma_frequency_eV": 5.41, "highest_plasma_frequency_eV": 6.17, "resistivity_times_mean_free_path_along_best_axis_1e-16_ohm_m2": 10.0, "resistivity_times_mean_free_path_along_worst_axis_1e-16_ohm_m2": 13.8}, "structure": {"cell": {"a": 4.087, "b": 4.087, "c": 11.209}, "sites": [["Y", "2a", 0, 0, 0], ["Au", "2a", 0, 0, 0.3846], ["Zn", "2a", 0, 0, 0.6089], ["Zn", "2b", 0, 0.5, 0.2373], ["Al", "2b", 0, 0.5, 0.7454]], "relaxed_in": "r²SCAN", "starting_structure": "a calculated one from the Alexandria database"}, "ground_state": {"method": "r²SCAN", "program": "dft", "energy_above_hull_meV_per_atom": 39, "magnetic_order": "none"}, "notes_on_the_results": {"notes": ["The plasma frequency is 6.17 eV along a, 6.04 along b and 5.41 along c, with a root mean square of 5.88. On their own k-mesh, these sums have 0.44 states per eV and atom at the Fermi level.", "The resistivity times λ is 10.0 × 10⁻¹⁶ Ω m² along a, 10.2 along b and 13.8 along c, with a harmonic mean of 11.1."]}, "run_times": {"this_property": ["r²SCAN single point with band energies, 3 runs (5 atoms, 480 k-points): from 15 s (bands at 152 k-points) to 20 s (bands at 320 k-points) on 4 vCPUs (AMD EPYC), summing to 50 s.", "BoltzTraP2, band interpolation and Boltzmann transport, 2 runs (5 atoms, 5 bands): 11 s (331 irreducible k-points) and 12 s (152 irreducible k-points) on 4 vCPUs (AMD EPYC).", "Together these used 4.9 vCPU-minutes."]}}